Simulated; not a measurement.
{"material": "amorphous Zr₆₉W₁₉B₇P₅", "nominal_atomic_percent": {"B": 7.0, "P": 5.0, "W": 19.0, "Zr": 69.0}, "how_its_cells_were_made": "The learned potential PET-MAD-S 1.6 cooled 6 melts of about 100 atoms (starting temperature 4400 to 4500 K) at 120 K/ps, with its pressure corrected to DFT's, to 45% of their starting temperature, and then to 300 K in a few ps. VASP, in r²SCAN at one k-point, without spin, then relaxed each glass's atoms and volume at 0 K. So fast a quench leaves more disorder than a real glass has, and the composition may really crystallise or unmix.", "cell": "Number 4 of 6. One cell's values scatter about the glass's.", "atoms_in_the_cell": {"B": 7, "P": 5, "W": 19, "Zr": 69}, "structure": {"method": "A learned potential's quench, relaxed in r²SCAN by VASP.", "cubic_cell_side_angstrom": 12.67, "positions_angstrom": {"B": [[0.82, 5.22, 5.99], [5.61, 4.03, 9.53], [0.69, 7.71, 8.6], [1.37, 0.0, 3.08], [8.81, 1.24, 12.15], [12.12, 2.32, 6.63], [12.52, 9.36, 11.71]], "P": [[2.62, 0.63, 7.35], [10.47, 6.25, 4.47], [10.24, 2.73, 3.13], [2.46, 3.66, 9.11], [10.96, 4.6, 12.42]], "W": [[11.35, 10.39, 0.67], [4.37, 0.88, 1.18], [7.5, 10.84, 8.33], [11.71, 2.12, 8.89], [0.31, 6.4, 3.67], [10.49, 9.04, 10.99], [7.62, 10.37, 3.1], [0.14, 9.55, 9.37], [0.88, 7.42, 11.01], [6.5, 1.35, 12.37], [2.17, 2.59, 0.31], [1.3, 8.92, 4.27], [11.92, 4.45, 7.65], [10.1, 11.12, 2.97], [4.85, 9.84, 10.48], [11.41, 7.33, 12.62], [1.46, 5.78, 8.22], [0.07, 10.99, 2.95], [1.85, 4.5, 3.92]], "Zr": [[12.11, 11.84, 10.73], [6.82, 3.61, 7.19], [6.02, 2.67, 2.38], [2.73, 6.65, 5.82], [3.0, 10.88, 2.23], [5.56, 8.69, 7.97], [4.71, 4.63, 4.33], [2.05, 10.25, 11.69], [8.4, 1.04, 4.04], [11.97, 10.36, 5.65], [7.72, 9.11, 10.47], [3.09, 8.02, 9.46], [3.35, 7.81, 12.65], [7.47, 2.61, 10.18], [6.86, 5.85, 2.1], [0.91, 0.28, 0.76], [9.82, 4.07, 9.66], [5.7, 10.61, 0.25], [0.29, 4.4, 10.51], [9.37, 5.58, 6.78], [7.14, 10.21, 5.74], [2.57, 11.26, 9.02], [2.11, 11.85, 5.19], [8.82, 3.19, 0.87], [4.21, 2.74, 11.36], [1.75, 2.98, 6.54], [3.92, 4.68, 1.25], [3.16, 7.06, 2.99], [1.52, 1.43, 10.04], [4.56, 1.88, 8.6], [4.32, 4.94, 7.64], [6.18, 12.25, 10.14], [9.47, 0.54, 9.28], [4.79, 11.62, 7.09], [11.19, 1.94, 11.68], [9.69, 11.97, 5.88], [12.08, 7.22, 6.35], [8.63, 8.13, 7.72], [7.18, 0.62, 7.06], [1.03, 5.71, 0.81], [10.1, 5.75, 1.98], [9.77, 2.44, 6.72], [3.59, 5.47, 10.73], [5.4, 12.13, 3.73], [8.24, 4.35, 4.27], [8.89, 6.33, 11.68], [9.1, 11.5, 11.79], [12.6, 12.63, 7.5], [7.63, 12.61, 1.52], [11.73, 4.04, 4.87], [3.59, 12.57, 11.62], [1.87, 9.27, 7.0], [6.39, 4.58, 12.06], [4.7, 1.84, 5.63], [5.92, 7.47, 11.96], [10.29, 10.44, 8.54], [2.76, 1.87, 3.17], [12.49, 3.18, 1.73], [6.24, 6.64, 5.76], [10.58, 0.59, 1.45], [11.15, 8.48, 3.07], [0.89, 8.71, 1.31], [5.67, 8.6, 2.62], [4.2, 9.47, 5.02], [8.65, 8.83, 0.97], [11.14, 6.85, 9.28], [12.12, 0.92, 4.33], [8.41, 7.8, 4.18], [6.9, 6.02, 9.25]]}}, "density": {"method": "The volume that VASP's r²SCAN gave after the learned potential's quench.", "known_error": "Against 31 measured amorphous metals it was 3% high on average, and its root-mean-square error in a change was 9%.", "g_per_cm3": 8.18}, "resistivity": {"method": "Calculated by the Kubo–Greenwood formula, in r²SCAN without spin, by our plane-wave PAW DFT code, at 500 eV on a shifted 3×3×3 mesh. The formula's delta function is broadened to a half-width of 0.1 eV at 1/e of its height. The conductivity is averaged over the axes. The structure is VASP's relaxed one, with no thermal motion, so the temperature enters only by the Fermi function. Spin–orbit coupling, localisation beyond the cell, and a real sample's impurities, voids and surfaces are left out.", "known_error": "It narrowly missed our bar on 93 measured amorphous metals with under 40% of Mn, Fe and Co. It was about 10% low on average, and the root-mean-square error of the logarithm was 26% (32% among films), against 53% for one constant. By a split made afterwards, the 71 that are based on transition metals give 21% against 28%, with 83% of clearly different pairs in the right order, where our bar is 85%. All ten that measure over 300 µΩ cm came out at 0.4 to 0.7 of that. Only one of the 93 held nitrogen, and none was a boride or phosphide of an early transition metal.", "at_300_k_microohm_cm": 161.0, "at_other_broadenings_microohm_cm": {"0.05 eV": 164.0, "0.2 eV": 160.0, "0.4 eV": 152.0}, "notes_on_the_results": {"cautions": ["Among the checked alloys that were calculated at 100 to 200 µΩ cm, one constant did as well as this method (22%), so a small difference from another such alloy may not be real."]}}, "density_of_states": {"method": "Our sums over the same levels, in r²SCAN without spin, by our plane-wave PAW DFT code, each broadened by exp(−x²/s²) with s = 0.15 eV, and counting both spins.", "known_error": "It wasn't checked against measurements. A measured Sommerfeld coefficient is larger than the bare one, by the electrons' coupling to vibrations and spins.", "at_the_fermi_level_per_ev_and_atom": 0.91}, "run_times": ["r²SCAN ground state and Kubo–Greenwood sums in our DFT code (100 atoms): 325 s on 16 vCPUs (AMD EPYC)."]}